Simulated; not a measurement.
{"material": "amorphous SiO₂/largely crystalline HfO₂ with an oxide layer of Nd, at 3.6×10¹⁴ cations/cm²", "family": "thinner and thicker dipole layers between amorphous silica and largely crystalline hafnia", "design": {"dopant": "Nd", "codopant": null, "share": 50, "cations": 4}, "added_cations_1e14_per_cm2": {"Nd": 3.63}, "method": "Learned potentials made this structure. NEP89 quenched the two films, and PET-MAD relaxed them, and then, with every mass set to 25 u, melted the middle of the stack at 5000 K, held it at 3200 K for 4.5 ps, cooled it to 1400 K in 9 ps and then to 100 K, and relaxed it. r²SCAN in our DFT code at 500 eV (PAW, Γ point, dipole correction) then relaxed it for up to 12 steps, towards 0.12 eV/Å. Atoms tagged 0 stayed where the potentials put them, and those tagged 2 moved as one body. The undoped stacks' and crystalline oxides' values were calculated beforehand in our DFT code, with the same PAW files. A threshold shift is the vacuum step of a blank, which is the same stack with a layer of HfO₂, less this stack's. The learned potential is poor for open 4f shells, so it melted La in place of Nd, and only the DFT relaxation tells the two apart. There Nd is trivalent, with its 4f electrons held in the core, so their levels are left out of the gap. The blank's layer has as many cations as this one. What HSE06 adds to the blank is taken from a blank with eight. No cell was tested for whether bonds still join the silica to the hafnia.", "check_against_measurements": {"summary": "At these doses this method failed its check, on La, Al and Y. With 4 cations their shifts from the blank were 0.165 V off (root mean square), where predicting no shift gives 0.166, and with 12 they were 0.37 V off, against 0.29. From the stack with no layer, which wasn't the check's zero, they were 0.05 and 0.20 V off. At both doses the three came out in the measured order, and differences between them were 0.04 and 0.31 V off, against 0.26 and 0.47 for predicting none. The measured values were interpolated or scaled from other doses. The other elements, and the gap, thickness and energy, are unchecked.", "properties": {}}, "limits": "There is no silicon channel, gate metal or fixed charge, and the layer was put at the interface by hand. The potentials have no explicit long-range electrostatics. PET-MAD's energies favour large dipoles more than r²SCAN's do, so it probably exaggerates differences between layers. The slab's free faces can set its gap. The melt's height is fixed by an assumed volume for each oxide, which the added thickness mostly repeats.", "caution": "Some of these results are doubtful; see the notes after them.", "zero_of_the_shifts": "The blank only adds HfO₂ to HfO₂, which should shift nothing, yet its vacuum step lies 0.21 ± 0.05 V from that of the stack with no layer, for an unknown cause. So the zero of these shifts is unsure by about that much, and those from the blank were mostly more negative than the measured ones.", "cells": 127, "threshold_shift_V": {"mean": -0.3, "standard_error": 0.073}, "added_thickness_angstrom": {"mean": 1.383, "standard_error": 0.022}, "slab_gap_r2SCAN_plus_HSE06_opening_eV": {"mean": 4.967, "standard_error": 0.042}, "energy_per_cation_from_crystalline_oxide_eV": {"mean": -0.453, "standard_error": 0.057}, "single_cells_shifts_V": [-0.99, -1.57, -0.42, -2.2, -0.03, -0.88, -0.3, -0.27, -0.07, 0.62, 0.14, 0.66, -2.52, -1.06, 0.55, 0.12, -0.51, -0.41, 0.24, -0.99, 0.79, -1.2, -1.34, 0.34, -0.05, 0.55, -0.19, -1.53, -0.22, -1.53, -0.43, -0.45, 0.2, -0.34, 0.69, 0.25, -0.58, -0.29, -1.22, 0.67, 0.28, -0.86, 0.06, -0.71, 0.53, -0.2, 1.28, -0.41, -2.73, 0.77, -0.61, -1.62, -0.15, 0.04, 0.79, -0.03, -2.98, -0.23, -1.06, -0.75, -0.15, -0.35, -0.79, -0.25, -0.52, -0.59, -1.22, 0.82, 1.59, 0.06, -0.87, 0.41, -0.74, 1.02, -0.84, 0.07, 0.83, -0.64, 1.06, -0.39, 0.24, 1.34, -0.35, -0.83, 0.22, -0.14, 0.18, -0.29, -0.43, 0.14, 0.58, 0.02, -1.06, -0.22, 0.69, -0.54, -0.32, -0.36, -1.51, 0.16, 0.25, -1.76, 0.6, 0.03, -0.41, 0.72, 0.34, -0.12, -1.14, -0.98, -1.29, -0.44, 0.03, -0.28, -0.77, -1.31, -0.47, -1.03, -1.31, 0.06, -0.44, -0.22, -1.5, -0.59, -0.46, 1.51, 1.11], "report": "Means over 127 cells, each ± its standard error. Learned potentials melted, quenched and relaxed them, and r²SCAN relaxed their middles further.\nLeft out: 1 because an atom of the melt reached an outer face.\nThreshold shift from the blank: −0.30 ± 0.07 V. Single cells scatter by 0.83 V, with quartiles of −0.78, −0.29 and +0.21 V.\nThat is a dipole of −0.22 ± 0.05 D for each added cation, counted positive where the hafnia's side is positive.\nFrom the stack with no layer, the shift would be −0.09 ± 0.07 V. At this dose that zero came nearer the measurements, on the three elements that were compared.\nFormal ionic charges on the same atoms, with no electronic screening, would give −0.03 ± 0.33 V from the blank.\nIn 4 of the cells, HSE06 at fixed atoms moves the shift by −0.05 ± 0.01 V. That isn't included.\nNo measured shift was compared for Nd.\nNd: effective coordination number 5.2, with Nd–O bonds of 2.38 Å. Of its oxygens, 49% also bind Si and 65% Hf. Its depths have a standard deviation of 1.6 Å.\nAgainst the stack with no layer, Si–O–Si bridges change by −1.7 ± 0.2 a cell, and oxygens on just one Si by +3.5 ± 0.3. Against the blank, whose HfO₂ itself opens about two bridges, they change by −0.2 ± 0.2 and +0.4 ± 0.3.\nThickness added to the stack with no layer: +1.38 ± 0.02 Å. The melt was held 1.45 Å taller, by an assumed 40.1 Å³ for each added cation with its oxygen, so this thickness mostly repeats an input.\nGap of the whole slab: 4.97 ± 0.04 eV, against 5.13 in the blank. It is r²SCAN's mean of 3.99 eV, plus the 0.98 eV that HSE06 adds in 4 of the cells.\nIn r²SCAN the highest filled state lies 95% on O, with 30% in the two unmelted outer layers. In r²SCAN the lowest empty state lies 46% on Hf, 45% on O, with 64% in the two unmelted outer layers. A state's shares are as our DFT code divides it among the atoms, and another division would give other shares.\nEnergy to take in a cation from Nd₂O₃ (space group 206, relaxed in r²SCAN in VASP): −0.45 ± 0.06 eV. It includes what the fast quench leaves in the glass.\nThe learned potential is poor for open 4f shells, so it melted La in place of Nd, and only the DFT relaxation tells the two apart. There Nd is trivalent, with its 4f electrons held in the core, so their levels are left out of the gap.\nThe blank's layer has as many cations as this one. What HSE06 adds to the blank is taken from a blank with eight. No cell was tested for whether bonds still join the silica to the hafnia.\nr²SCAN's root mean square force on the melted atoms was 0.25 eV/Å before it relaxed them. The largest force left in a cell has a median of 0.10 eV/Å, and is at most 1.23.", "notes_on_the_results": {"known_limit": "Where our DFT code holds a lanthanide's 4f shell in the core, it uses pslibrary's PAW files with an added f projector. That projector was set by agreement with VASP, so a repeat in VASP isn't wholly independent. "}, "run_times": ["melt and quench of 2 cells with the learned potential PET-MAD, 64 runs (154 atoms): 2,499 to 5,071 s each on 4 vCPUs (AMD EPYC, Intel Xeon).", "r²SCAN relaxation in our DFT code, 127 runs (154 atoms): 107 to 627 s each on 16 vCPUs (AMD EPYC, Intel Xeon).", "HSE06 single point in our DFT code, 4 runs (154 atoms): 523 to 857 s each on 16 vCPUs (AMD EPYC, Intel Xeon)."]}